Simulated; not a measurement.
{"formula": "ScPSe3S", "space_group": "P-1", "property": "one free layer's structure and bands, and the energy to peel it off the crystal", "method": {"name": "r²SCAN+rVV10, with HSE06 for the gap that is marked so", "program": "dft", "known_error": "In our tests its exfoliation energies lay within the wide scatter of measurements for three crystals and 35% under the one measurement for a fourth, the gaps of 11 monolayers were on average a fifth narrower than tunnelling spectra give on a substrate (which itself narrows them), and the ionisation energies of three dichalcogenides were within 0.15 eV of the usual values on a substrate, so that with the narrow gaps their affinities came out 0.4 to 0.6 eV too large, while wide-gap BN's ionisation energy was 1.5 eV too small. Those tests were all without HSE06."}, "notes": ["The layer's values leave out spin–orbit coupling.", "The shortest contact between the crystal's layers is Se–Se.", "The layer was relaxed with about 14 Å of vacuum between its images, keeping its symmetry, and wasn't tested for distortions or unstable vibrations. Its cell is converged to about 0.3% by its stress, with any steps made between relaxations in fixed cells.", "The space group and the ground state are the bulk crystal's, as are the sizes of the errors in the later notes, though their warnings about the method hold for the layer too.", "The remaining notes are on the crystal's structure and ground state.", "The gap in r²SCAN+rVV10 is typically 20 to 30% too narrow, by our tests."], "caution": "Some of these results are doubtful; see the notes after them.", "values": {"exfoliation_energy_meV_per_Å2": 15.4, "exfoliation_energy_meV_per_atom": 55, "layer_band_gap_eV": 1.67, "layer_gap_is_direct": true, "layer_valence_top_at": "Γ", "layer_conduction_bottom_at": "Γ", "layer_band_gap_hse06_eV": 2.27, "layer_ionisation_energy_eV": 6.31, "layer_electron_affinity_eV": 4.64, "layer_magnetic_order": "none", "layer_thickness_between_outermost_nuclei_Å": 4.87, "layer_strain_when_freed_percent": {"least": -1.0, "greatest": 0.5}, "layer_spacing_in_the_crystal_Å": 6.78, "shortest_contact_between_layers_Å": 3.58}, "structure": {"free_layer": {"layer_group_in_its_standard_setting": "p-1", "cell": {"a": 6.384, "b": 6.785, "gamma": 97.4}, "columns": ["element", "x", "y", "height_Å"], "atoms": [["Sc", 0.2047, 0.7978, -0.426], ["Sc", 0.7953, 0.2022, 0.426], ["P", 0.6873, 0.748, -1.323], ["P", 0.3127, 0.252, 1.323], ["Se", 0.9236, 0.0069, -1.834], ["Se", 0.892, 0.5112, -1.565], ["Se", 0.4026, 0.2085, -0.784], ["Se", 0.5974, 0.7915, 0.784], ["Se", 0.108, 0.4888, 1.565], ["Se", 0.0764, 0.9931, 1.834], ["S", 0.423, 0.7146, -2.436], ["S", 0.5769, 0.2854, 2.436]], "relaxed_in": "r²SCAN+rVV10"}, "bulk_crystal": {"cell": {"a": 6.424, "b": 6.786, "c": 6.842, "alpha": 82.55, "beta": 88.5, "gamma": 81.86}, "sites": [["Sc", "2i", 0.2057, 0.193, 0.0664], ["P", "2i", 0.3141, 0.7735, 0.8087], ["Se", "2i", 0.0792, 0.0462, 0.7369], ["Se", "2i", 0.1104, 0.5446, 0.7695], ["Se", "2i", 0.4046, 0.7761, 0.1189], ["S", "2i", 0.4224, 0.2469, 0.3578]], "relaxed_in": "r²SCAN+rVV10", "starting_structure": "a calculated one from the Open Quantum Materials Database"}}, "ground_state": {"method": "r²SCAN+rVV10", "program": "dft", "energy_above_hull_meV_per_atom": 8, "magnetic_order": "none"}, "notes_on_the_results": {"notes": ["Where the edges lie is less sure than the gap, since other valleys may come close.", "In HSE06, by the DFT code, at the same positions and without spin–orbit coupling, the layer's gap is 2.27 eV, direct or nearly so. The crystal's gap in HSE06 is 2.06 eV.", "The remaining notes are on the crystal's structure and ground state.", "Another structure of this formula, one from OQMD in space group P-1 too but with its atoms arranged differently, lies 6 meV per atom below the crystal."]}, "run_times": {"this_property": ["r²SCAN+rVV10 single point, 12 runs (12 atoms, 4×4×4 k-mesh): 4 to 10 s each on 16 vCPUs (AMD EPYC), summing to 88 s.", "r²SCAN+rVV10 single point, 2 runs (12 atoms, 16 k-points, cell with vacuum): 16 to 19 s each on 4 vCPUs (AMD EPYC).", "r²SCAN+rVV10 relaxation in a fixed cell, 5 runs (12 atoms, 16 k-points, cell with vacuum): from 10 s (5 steps) to 15 s (6 steps) on 16 vCPUs (AMD EPYC), summing to 59 s.", "r²SCAN+rVV10 single point with band energies, 2 runs (12 atoms, 16 k-points, cell with vacuum): 10 s (bands at 16 k-points) and 16 s (bands at 54 k-points) on 16 vCPUs (AMD EPYC).", "HSE06 single point with band energies, 2 runs (12 atoms): 19 s (12 k-points, bands at 1 k-point, cell with vacuum) and 23 s (60 k-points, bands at 2 k-points) on 32 vCPUs (AMD EPYC).", "Together these used 71 vCPU-minutes."]}}